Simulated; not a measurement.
{"formula": "ZnNiFeF6", "space_group": "P4_2nm", "property": "infrared spectrum", "method": {"name": "r²SCAN+U (U = 2.4 eV on Ni and 2.5 eV on Fe), from the harmonic vibrations at Γ and the Born charges, with those charges from Berry phases, and with the electronic permittivity in HSE06", "program": "dft", "known_error": "In our tests of r²SCAN on 200 measured infrared and Raman lines of 41 crystals, half of the frequencies were within 1.6% and nine in ten within 7%, soft ones worst, but no intensity was compared with a measurement; none of those tests was on a magnet."}, "notes": ["In our tests HSE06's electronic permittivity was 5% below the measured one in MnO, and 7 to 25% below PBEsol+U's in four oxides.", "By symmetry, the optical modes are 3B1 + 9B2, seen in Raman spectra alone; 8A1 + 14E, seen in both Raman and infrared spectra; and 3A2, seen in neither.", "Only a few kinds of bond are examined in naming a mode's motion, so it may also stretch others.", "The lines are at their harmonic, transverse frequencies. Stability away from Γ wasn't calculated. Intensities are areas, averaged over directions and for a mole of the formula as it's written. A relative one has the largest as 100, and is null where symmetry forbids the line. Brackets give the direction of the field that is absorbed. Only the main shares of the kinetic energy are given.", "The remaining notes are on the crystal's structure and ground state.", "In our tests on five chlorides and bromides, the gap in r²SCAN with a U was up to 1.5 eV too narrow. We have tested no fluoride, whose gap may be several eV too narrow.", "r²SCAN+U can choose the wrong magnetic order, or give one to a crystal that really has none."], "caution": "The crystal's structure or ground state is in some doubt; see the notes after the results.", "structure": {"cell": {"a": 4.691, "c": 9.511}, "sites": [["Zn", "2a", 0, 0, 0], ["Ni", "2a", 0, 0, 0.3345], ["Fe", "2a", 0, 0, 0.6676], ["F", "4c", 0.1947, 0.1947, 0.1688], ["F", "4c", 0.1981, 0.1981, 0.4953], ["F", "4c", 0.2002, 0.2002, 0.8382]], "relaxed_in": "r²SCAN+U (U = 2.4 eV on Ni and 2.5 eV on Fe)", "starting_structure": "a calculated one from the Alexandria database"}, "values": {"infrared_active_lines": 22, "strongest_line_cm-1": 417, "its_intensity_km_per_mol": 828, "total_intensity_km_per_mol": 2029, "highest_polar_longitudinal_frequency_cm-1": 535, "lines": [{"frequency_cm-1": 60, "symmetry": "B1", "relative_intensity": null, "raman_active": true, "kinetic_energy": "F 100%"}, {"frequency_cm-1": 94, "symmetry": "E (⊥ c)", "relative_intensity": 0, "raman_active": true, "kinetic_energy": "Zn 58%, F 21%"}, {"frequency_cm-1": 106, "symmetry": "E (⊥ c)", "relative_intensity": 0, "raman_active": true, "kinetic_energy": "Fe 40%, Ni 30%, F 30%"}, {"frequency_cm-1": 121, "symmetry": "A2", "relative_intensity": null, "raman_active": false, "kinetic_energy": "F 100%"}, {"frequency_cm-1": 138, "symmetry": "B2", "relative_intensity": null, "raman_active": true, "kinetic_energy": "Zn 36%, Fe 25%, Ni 20%"}, {"frequency_cm-1": 150, "symmetry": "A2", "relative_intensity": null, "raman_active": false, "kinetic_energy": "F 100%"}, {"frequency_cm-1": 158, "symmetry": "E (⊥ c)", "relative_intensity": 3, "raman_active": true, "kinetic_energy": "F 81%, Zn 16%"}, {"frequency_cm-1": 174, "symmetry": "E (⊥ c)", "relative_intensity": 10, "raman_active": true, "kinetic_energy": "F 70%, Fe 17%"}, {"frequency_cm-1": 188, "symmetry": "E (⊥ c)", "relative_intensity": 28, "raman_active": true, "kinetic_energy": "F 79%"}, {"frequency_cm-1": 203, "symmetry": "B1", "relative_intensity": null, "raman_active": true, "kinetic_energy": "F 100%"}, {"frequency_cm-1": 203, "symmetry": "B2", "relative_intensity": null, "raman_active": true, "kinetic_energy": "Zn 36%, Ni 32%, F 29%"}, {"frequency_cm-1": 205, "symmetry": "E (⊥ c)", "relative_intensity": 0, "raman_active": true, "kinetic_energy": "Fe 39%, Zn 37%, F 23%"}, {"frequency_cm-1": 216, "symmetry": "B2", "relative_intensity": null, "raman_active": true, "kinetic_energy": "Fe 43%, F 33%, Ni 19%"}, {"frequency_cm-1": 227, "symmetry": "B1", "relative_intensity": null, "raman_active": true, "kinetic_energy": "F 100%"}, {"frequency_cm-1": 231, "symmetry": "E (⊥ c)", "relative_intensity": 2, "raman_active": true, "kinetic_energy": "Ni 52%, F 30%"}, {"frequency_cm-1": 234, "symmetry": "A1 (∥ c)", "relative_intensity": 3, "raman_active": true, "kinetic_energy": "Zn 69%"}, {"frequency_cm-1": 243, "symmetry": "A2", "relative_intensity": null, "raman_active": false, "kinetic_energy": "F 100%"}, {"frequency_cm-1": 258, "symmetry": "A1 (∥ c)", "relative_intensity": 0, "raman_active": true, "kinetic_energy": "Fe 49%, Ni 38%"}, {"frequency_cm-1": 267, "symmetry": "E (⊥ c)", "relative_intensity": 0, "raman_active": true, "kinetic_energy": "F 94%"}, {"frequency_cm-1": 271, "symmetry": "E (⊥ c)", "relative_intensity": 3, "raman_active": true, "kinetic_energy": "Ni 37%, Fe 27%, Zn 26%"}, {"frequency_cm-1": 320, "symmetry": "E (⊥ c)", "relative_intensity": 0, "raman_active": true, "kinetic_energy": "F 90%", "motion": "stretches Zn–F"}, {"frequency_cm-1": 327, "symmetry": "A1 (∥ c)", "relative_intensity": 73, "raman_active": true, "kinetic_energy": "F 62%, Ni 23%", "motion": "stretches Ni–F and Zn–F"}, {"frequency_cm-1": 328, "symmetry": "E (⊥ c)", "relative_intensity": 0, "raman_active": true, "kinetic_energy": "F 88%"}, {"frequency_cm-1": 352, "symmetry": "A1 (∥ c)", "relative_intensity": 2, "raman_active": true, "kinetic_energy": "F 90%", "motion": "stretches Zn–F"}, {"frequency_cm-1": 362, "symmetry": "B2", "relative_intensity": null, "raman_active": true, "kinetic_energy": "F 88%", "motion": "stretches Zn–F and Ni–F"}, {"frequency_cm-1": 368, "symmetry": "A1 (∥ c)", "relative_intensity": 1, "raman_active": true, "kinetic_energy": "F 96%"}, {"frequency_cm-1": 370, "symmetry": "B2", "relative_intensity": null, "raman_active": true, "kinetic_energy": "F 92%", "motion": "stretches Zn–F"}, {"frequency_cm-1": 377, "symmetry": "A1 (∥ c)", "relative_intensity": 4, "raman_active": true, "kinetic_energy": "F 93%", "motion": "stretches Ni–F"}, {"frequency_cm-1": 386, "symmetry": "E (⊥ c)", "relative_intensity": 10, "raman_active": true, "kinetic_energy": "F 82%, Fe 15%"}, {"frequency_cm-1": 399, "symmetry": "B2", "relative_intensity": null, "raman_active": true, "kinetic_energy": "F 93%", "motion": "stretches Ni–F"}, {"frequency_cm-1": 405, "symmetry": "E (⊥ c)", "relative_intensity": 4, "raman_active": true, "kinetic_energy": "F 82%", "motion": "stretches Ni–F and Zn–F"}, {"frequency_cm-1": 417, "symmetry": "E (⊥ c)", "relative_intensity": 100, "raman_active": true, "kinetic_energy": "F 82%", "motion": "stretches Ni–F and Zn–F"}, {"frequency_cm-1": 464, "symmetry": "B2", "relative_intensity": null, "raman_active": true, "kinetic_energy": "F 74%, Fe 16%", "motion": "stretches Zn–F"}, {"frequency_cm-1": 474, "symmetry": "B2", "relative_intensity": null, "raman_active": true, "kinetic_energy": "F 73%, Ni 20%", "motion": "stretches Ni–F"}, {"frequency_cm-1": 486, "symmetry": "A1 (∥ c)", "relative_intensity": 0, "raman_active": true, "kinetic_energy": "F 99%"}, {"frequency_cm-1": 499, "symmetry": "A1 (∥ c)", "relative_intensity": 0, "raman_active": true, "kinetic_energy": "F 98%", "motion": "stretches Ni–F and Zn–F"}, {"frequency_cm-1": 520, "symmetry": "B2", "relative_intensity": null, "raman_active": true, "kinetic_energy": "F 99%", "motion": "stretches Ni–F and Zn–F"}]}, "ground_state": {"method": "r²SCAN+U", "program": "dft", "energy_above_hull_meV_per_atom": 4, "magnetic_order": "ferrimagnetic", "kind_of_order_is_decided_in_this_method": false}, "notes_on_the_results": {"notes": ["The Born charges, as means over directions and each element's atoms, are 2.32 for Zn, 2.14 for Ni, 2.28 for Fe and −1.12 for F. A line's dipole needn't follow from the mean Born charges, since their principal values run from −1.56 to −0.66 for F.", "The remaining notes are on the crystal's structure and ground state.", "The magnetic order is undecided, since the lowest states are too close to rank with confidence.", "The gap depends on the order: in r²SCAN+U and on the same k-points, another state, with opposed spins and no net moment, has a gap that is 0.14 eV wider."]}, "run_times": {"this_property": ["r²SCAN+U finite-difference Γ-point phonons with their ground state (18 atoms, 64 k-points, spin-polarised): 7.0 min on 16 vCPUs (Intel Xeon).", "r²SCAN+U single point with Berry-phase polarisation, 7 runs (18 atoms, 108 k-points, spin-polarised): 54 to 70 s each on 4 vCPUs (Intel Xeon), summing to 7.7 min.", "r²SCAN+U single point with Berry-phase polarisation, 15 runs (18 atoms, 108 k-points, spin-polarised): 20 to 67 s each on 16 vCPUs (Intel Xeon), summing to 10 min.", "HSE06 single point (18 atoms, 32 k-points, spin-polarised): 94 s on 16 vCPUs (Intel Xeon).", "HSE06 DFPT permittivity and Born charges with their ground state (18 atoms, 32 k-points, further k-points of its own for the field's response, spin-polarised): 6.9 min on 32 vCPUs (Intel Xeon).", "Together these used 9.2 vCPU-hours."]}}